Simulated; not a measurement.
{"formula": "La2CoNi3Ge4", "space_group": "P-4m2", "property": "altermagnetism and spin splitting", "method": {"name": "r²SCAN", "program": "dft", "known_error": "Its classing of a given order agreed with a second analysis for all 137 antiferromagnets in our tests, so it is as sure as the calculated order and structure."}, "notes": ["In the calculated order, spins are opposed in all of the Co–Co pairs at 4.19 Å and in none at 5.92 Å. The real crystal's pattern can be another.", "The remaining notes are on the crystal's structure and ground state.", "r²SCAN puts the magnetic metals Cr, Fe and Co too low in energy beside many of their compounds, so one that has been made can seem unstable, most of all where that element is among its competing phases.", "r²SCAN can give a metal moments that are too large, or that the real one lacks, and can choose the wrong order."], "structure": {"cell": {"a": 4.186, "c": 9.772}, "sites": [["La", "2g", 0, 0.5, 0.2499], ["Co", "1a", 0, 0, 0], ["Ni", "1b", 0.5, 0.5, 0], ["Ni", "2g", 0, 0.5, 0.6219], ["Ge", "1c", 0.5, 0.5, 0.5], ["Ge", "1d", 0, 0, 0.5], ["Ge", "2g", 0, 0.5, 0.8749]], "relaxed_in": "r²SCAN", "starting_structure": "a calculated one from the Alexandria database"}, "values": {"is_altermagnet": false, "largest_spin_moment_within_a_sphere_μB": 1.5}, "ground_state": {"method": "r²SCAN", "program": "dft", "energy_above_hull_meV_per_atom": 9, "magnetic_order": "antiferromagnetic"}, "notes_on_the_results": {"notes": ["It isn't an altermagnet, since a translation takes one spin's atoms to the other's, which makes the two spins' bands the same at every k-point. None of the orders that were searched is one."]}}